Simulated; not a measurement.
{"formula": "CrCmS3", "space_group": "Pnma", "property": "magnetic ordering temperature, exchange couplings and magnons", "method": {"name": "r²SCAN fit to collinear orders' energies, with a classical Monte Carlo", "program": "The DFT code and UppASD 6.0.2", "known_error": "On insulators in our tests, it came within a quarter of the measured ordering temperature for 8 of 17, and was mostly too high."}, "notes": ["The couplings are from the energies of collinear orders, with the relaxed crystal held. 33 runs were made, in cells of up to 40 atoms. The k-meshes have 28 to 60 points.", "The Curie–Weiss temperature is much rougher than an ordering temperature, and can have the wrong sign where couplings compete.", "For Cr, Mn, Fe and Ni, r²SCAN's couplings are about 1.2 to 2.2 times too strong (judging by Alaei et al., arXiv:2504.15764). Classical spins order too low, which partly hides that in the temperature.", "The remaining notes are on the crystal's structure and ground state.", "Nearly all the compounds of Cm from which the hull is built are copies of like elements' compounds, so a missing competing phase is likelier than usual.", "r²SCAN can choose the wrong magnetic order, or give one to a crystal that really has none."], "caution": "Some of these results are doubtful; see the notes after them.", "structure": {"cell": {"a": 7.694, "b": 3.743, "c": 13.008}, "sites": [["Cr", "4c", 0.1555, 0.25, 0.0514], ["Cm", "4c", 0.408, 0.25, 0.8285], ["S", "4c", 0.0164, 0.25, 0.889], ["S", "4c", 0.1614, 0.25, 0.494], ["S", "4c", 0.3074, 0.25, 0.2106]], "relaxed_in": "r²SCAN", "starting_structure": "a guess, made by putting other elements into another crystal's structure, with its cell estimated from like compounds, by learned potentials and a fit to DFT's volumes"}, "values": {"neel_temperature_K": null}, "ground_state": {"method": "r²SCAN", "program": "dft", "energy_above_hull_meV_per_atom": 0, "magnetic_order": "antiferromagnetic"}, "notes_on_the_results": {"notes": ["Because of the f moments of Cm, none of the figures below is given as a value.", "They are fitted to E = −Σ J e·e over pairs of unit vectors, so a positive J favours parallel spins. There are 20 couplings, out to 7.5 Å, which take in those of longer bonds. Of the couplings, 2 are too small to tell from none, and taken as none. The fit has no separate term for 5 bonds within that reach, the shortest at 6.25 Å, so their couplings are either missing or taken in by others. The model lacks a coupling between spins two steps apart along a row of neighbours, at 7.5 Å, which no order in a merely doubled cell can show. The fit misses the energies by 0.08 meV per spin, where those energies span 31 meV per spin. The spins are Cr 3.0 and Cm 7.0 μB, by the orders' net moments. Spin–orbit coupling is left out, and the functional describes the f moments of Cm badly, so what follows may be far from the truth.", "The chief couplings in meV, each with the first atom's number of such neighbours and how their spins lie: Cr–Cr −16.2 (2 at 3.32 Å, opposed), +11.9 (2 at 3.74 Å, parallel), +0.25 (2 at 5.78 Å, opposed), −0.36 (2 at 6.44 Å, opposed), +0.8 (4 at 6.92 Å, parallel), −0.7 (4 at 7.45 Å, opposed); Cr–Cm −6.5 (1 at 3.49 Å, opposed), +0.9 (2 at 4.09 Å, opposed), +1.8 (2 at 4.15 Å, parallel), +1.3 (2 at 4.97 Å, parallel), −0.14 (2 at 5.12 Å, opposed), −1.0 (1 at 5.30 Å, parallel), −0.05 (2 at 6.48 Å, parallel), −0.25 (2 at 7.45 Å, opposed); Cm–Cm −0.6 (2 at 3.74 Å, parallel), −1.1 (2 at 4.36 Å, opposed), +1.0 (2 at 5.04 Å, opposed), −0.5 (4 at 5.74 Å, opposed).", "All of one atom's couplings add up to: Cr +73.1, Cm +11.7 meV. In such a sum each counts as positive where it favours this order. In the model, parallel spins lie 24 meV per spin above this order, with the structure held.", "In the model this order is stable against every small turn, so no spiral, canting or other order lies lower. But the coupling that the model lacks, two steps along a row, can turn such an order into a spiral, and usually lowers the ordering temperature. So a spiral isn't ruled out for the crystal.", "In a classical Monte Carlo (UppASD) it orders at 133 K, against 249 K in mean field. Near its ordering temperature its more weakly coupled spins have lost most of their order, which loosens the ties among the rest. So that temperature is from a second Monte Carlo, on a larger sample that is shaped for the stiffness left there. It is only an estimate, and may be the temperature at which the order spreads across one of that sample's layers. The Curie–Weiss temperature is −18 K for these classical spins.", "Magnons, by UppASD's linear spin-wave theory without anisotropy: their band is 65 meV wide, and long waves travel at 2.8 km/s in the fastest direction and 1.7 in the slowest.", "With the same couplings, quantum spins that all had one S would have mean-field and Curie–Weiss temperatures (S + 1)/S times as large as these classical ones. But the model's moments differ in size, and if the real spins do too, no such factor holds.", "The remaining notes are on the crystal's structure and ground state.", "Without a U, the gap in r²SCAN of a compound with moments on an open d shell can be several times too narrow."]}, "run_times": {"this_property": ["r²SCAN single point, 33 runs (spin-polarised): from 32 s (20 atoms, 60 k-points) to 8.6 min (40 atoms, 36 k-points) on 16 vCPUs (Intel Xeon), summing to 58 min.", "UppASD, classical Heisenberg Monte Carlo temperature scan with the model's ground state and spin waves (8 spins and 108 couplings per cell, supercells of some thousands of spins): 30 s on 16 vCPUs (AMD EPYC).", "UppASD, classical Heisenberg Monte Carlo temperature scan on a larger sample (a supercell of some tens of thousands of spins): 2.4 min on 16 vCPUs (AMD EPYC).", "Together these used 16 vCPU-hours."]}}